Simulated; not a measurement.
{"formula": "Mn3Ta2O8", "space_group": "I4_1/a", "property": "relaxed structure and ground state", "method": {"name": "r²SCAN+rVV10", "program": "dft", "spin_orbit_shift_from": {"band gap": "r²SCAN+rVV10+SOC", "formation energy": "r²SCAN+rVV10+SOC"}, "in_general": "The crystal is relaxed with density functional theory in a plane-wave PAW code, using r²SCAN+rVV10, with spin. That is r²SCAN, a meta-GGA functional, with the nonlocal rVV10 term for dispersion forces. DFT starts from a learned potential's guess (PET-MAD or PET-OMat) where that lies near the starting structure, and from the starting structure too where the guess goes far. A few collinear magnetic orders are tried wherever a moment survives, and the relaxation keeps the starting symmetry unless such an order lowers it. All this is at 0 K, for perfectly ordered crystals, without zero-point energy, spin–orbit coupling or a Hubbard U."}, "structure": {"origin_choice": 2, "cell": {"a": 11.187, "c": 9.768}, "sites": [["Mn", "4a", 0, 0.25, 0.125], ["Mn", "4b", 0, 0.25, 0.625], ["Mn", "16f", 0.1152, 0.042, 0.4099], ["Ta", "16f", 0.0749, 0.0548, 0.8698], ["O", "16f", 0.0379, 0.3962, 0.0209], ["O", "16f", 0.0486, 0.377, 0.4681], ["O", "16f", 0.0655, 0.4492, 0.7534], ["O", "16f", 0.1764, 0.4616, 0.2486]], "relaxed_in": "r²SCAN+rVV10", "starting_structure": "a measured one from the Crystallography Open Database", "before_relaxation": {"space_group": "I4_1/a", "origin_choice": 2, "cell": {"a": 11.213, "c": 9.772}, "sites": [["Mn", "4a", 0, 0.25, 0.125], ["Mn", "4b", 0, 0.25, 0.625], ["Mn", "16f", 0.1206, 0.0479, 0.4031], ["Ta", "16f", 0.0776, 0.0562, 0.8703], ["O", "16f", 0.0371, 0.3971, 0.0187], ["O", "16f", 0.0491, 0.379, 0.4598], ["O", "16f", 0.0589, 0.4478, 0.7507], ["O", "16f", 0.1828, 0.4632, 0.2421]]}}, "values": {"volume_Å3_per_atom": 11.75, "density_g_per_cm3": 7.11, "formation_energy_eV_per_atom": -2.619, "cohesive_energy_eV_per_atom": 6.45, "band_gap_eV": 2.26, "least_direct_gap_eV": 2.26, "formation_energy_with_spin_orbit_eV_per_atom": -2.617, "band_gap_with_spin_orbit_eV": 2.21, "magnetic_order": "antiferromagnetic", "net_spin_moment_μB_per_formula_unit": 0.0, "largest_atomic_spin_moment_μB": 4.2}, "measured": ["Measured at 100 K: a = 11.213 Å and c = 9.772 Å (Rickert et al., Inorganic Chemistry, 2015; COD 4343261). The relaxed volume is 0.5% smaller. In the measured cell, the relaxed fractional coordinates put every atom within 0.12 Å of its measured place."], "notes_on_the_results": {"notes": ["Relaxed Mn₃Ta₂O₈: space group I4_1/a, 52 atoms in the primitive cell, 11.75 Å³ per atom, 7.11 g/cm³", "Neighbours: Mn1 has 4 O at 1.97 Å [MnO₄ tetrahedron, angles 105 to 118°]. Mn2 has 8 O (4 at 2.16 and 4 at 2.66 Å). Mn3 has 7 O at 1.98 to 2.80 Å. Ta has 6 O at 1.93 to 2.11 Å [TaO₆ octahedron, angles 75 to 106°]. O1 has 2 Mn at 1.97 and 2.62 Å and 2 Ta at 2.02 and 2.11 Å. O2 has 1 Ta at 1.94 Å and 3 Mn (1 at 2.12, 1 at 2.16 and 1 at 2.32 Å). O3 has 1 Ta at 1.94 Å and 3 Mn (1 at 1.98, 1 at 2.03 and 1 at 2.66 Å). O4 has 2 Ta at 1.93 and 2.01 Å (149° apart) and 2 Mn at 2.49 and 2.80 Å. The shortest Mn–Mn distance is 3.26 Å, Ta–Ta 3.28 Å and Mn–Ta 3.30 Å.", "Formation energy: −2.619 eV per atom, from antiferromagnetic δ-Mn (space group Im-3m, lower in r²SCAN+rVV10 than its usual form), bcc Ta (space group Im-3m) and O₂ molecules.", "Magnetism: antiferromagnetic, with no net moment. Spins are opposed in all of the Mn3–Mn3 pairs at 3.26 Å and in all at 3.31 Å. The moments within atomic spheres, whose radii are about 0.4 of each atom's shortest bond and so grow with it, are Mn1 ±3.84, Mn2 ±4.20, Mn3 ±3.96, O1 ±0.05 μB.", "This is the lowest state found from 51 collinear starts. On the structure relaxed from parallel spins, rougher runs with fewer k-points give the states these energies in meV per Mn, by the share of pairs that are opposed: this order (all of Mn3–Mn3 at 3.29 Å, all at 3.31 Å, all of Mn2–Mn3 at 3.41 Å, none of Mn1–Mn3 at 3.85 Å and all of Mn1–Mn2 at 4.89 Å), −36; all of Mn3–Mn3 at 3.29 Å, all at 3.31 Å, all of Mn2–Mn3 at 3.41 Å, all of Mn1–Mn3 at 3.85 Å and none of Mn1–Mn2 at 4.89 Å, −34; all of Mn3–Mn3 at 3.29 Å, none at 3.31 Å, half of Mn2–Mn3 at 3.41 Å, half of Mn1–Mn3 at 3.85 Å and all of Mn1–Mn2 at 4.89 Å, −34; parallel, 0. With each relaxed and with the full k-points, this state lies 38 meV per Mn below parallel spins. The list leaves out further states, from −34 up.", "Band gap (r²SCAN+rVV10): 2.26 eV, direct, at Γ. The valence bands are as high at the zone-boundary point k = (0.5, 0.5, 0.5), to within 0.01 eV. Here k is in the reciprocal axes of the conventional cell.", "Band gap in r²SCAN+rVV10, with spin–orbit coupling: 2.21 eV, against 2.26 eV without it.", "Spin moments in μB with the coupling (and without it, on the same k-mesh), given without their signs, and started from the ground state's own along c: Mn 3.84 to 4.20 (3.84 to 4.20). Orbital moments aren't counted.", "In r²SCAN+rVV10 the coupling raises the formation energy by 0.002 eV per atom, to −2.617."]}, "run_times": {"this_calculation": ["The learned potential PET-OMat, first guess at the structure, which DFT may not use (52 atoms): 11 s on 4 vCPUs (Intel Xeon).", "r²SCAN+rVV10 single point, 55 runs (spin-polarised): from 8 s (52 atoms, 16 k-points, light settings) to 84 s (52 atoms, 4×4×4 k-mesh) on 16 vCPUs, summing to 23 min.", "r²SCAN+rVV10 relaxation, 4 runs (52 atoms, 3×3×3 k-mesh, spin-polarised): from 42 s (6 steps) to 2.3 min (7 steps) on 16 vCPUs, summing to 5.6 min.", "r²SCAN+rVV10 single point with band energies, 2 runs (52 atoms, 4×4×4 k-mesh, spin-polarised): 67 s (bands at 27 k-points) and 2.0 min (bands at 22 k-points) on 16 vCPUs (AMD EPYC).", "r²SCAN+rVV10+SOC single point with band energies (52 atoms, 16 k-points, bands at 9 k-points): 6.1 min on 16 vCPUs (AMD EPYC).", "Together these used 10 vCPU-hours."]}}